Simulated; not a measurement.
{"formula": "RbNa2BO3", "space_group": "Pmmn", "property": "point defect", "of": {"defect": "Si on B's site"}, "method": {"name": "r²SCAN supercell at one k-point, searched from several starting structures in PBEsol, corrected for its size, and set against HSE06's band edges", "program": "VASP 6.6.1, with our DFT code for the band edges and the permittivity, and pydefect 0.10.1 for the correction"}, "notes": ["Charges from +1 to −1 were calculated, in a supercell of 56 atoms whose images lie 10.0 Å apart. There, at one mean-value k-point, away from Γ, VASP relaxed nine defect structures with PBEsol, and then, with r²SCAN, the best at each charge that the defect held. A relaxation stops, often at its first step in the second functional, once it is predicted to gain under 4 meV more in the first or 8 meV in the second, and that gain is counted. One that runs out of steps may have up to 50 meV left. The size correction (after Kumagai and Oba) uses a static permittivity of 6.0 to 7.1 by axis.", "The remaining notes are on the crystal's structure and ground state.", "The gap in r²SCAN is typically 20 to 30% too narrow, by our tests."], "caution": "Some of these results are doubtful; see the notes after them.", "structure": {"origin_choice": 2, "cell": {"a": 5.668, "b": 6.084, "c": 5.526}, "sites": [["Rb", "2a", 0.25, 0.25, 0.1104], ["Na", "4e", 0.25, 0.5187, 0.6343], ["B", "2b", 0.25, 0.75, 0.2133], ["O", "2b", 0.25, 0.75, 0.9639], ["O", "4f", 0.5398, 0.25, 0.655]], "relaxed_in": "r²SCAN", "starting_structure": "a measured one from the Crystallography Open Database"}, "values": {"host_band_gap_eV": 4.85, "stable_charges": [1, 0, -1], "transition_levels": [{"charges": "+1/0", "above_valence_band_eV": 2.43, "below_conduction_band_eV": 2.42}, {"charges": "0/-1", "above_valence_band_eV": 3.99, "below_conduction_band_eV": 0.86}], "formation_energy_with_fermi_level_at_valence_band_top_eV": {"+1": -0.61, "0": 1.83, "-1": 5.82}, "formation_energy_with_fermi_level_in_mid_gap_eV": 1.82, "growth_for_these_energies": {"favours_the_defect": "most", "chemical_potentials_from_elements_at_0_K_eV": {"Si": -0.44, "B": -0.09}, "in_equilibrium_with": ["elemental Rb", "solid Na₂SiO₃ from the Materials Project"]}, "unpaired_electrons": {"+1": 0, "0": 1, "-1": 0}, "capture_of_a_carrier": {"charge_before": 0, "captures": "hole", "zero_phonon_line_eV": 2.43, "relaxation_energy_eV": 1.69, "mean_phonon_energy_meV": 61, "huang_rhys_factor": 27.9, "classical_barrier_to_nonradiative_capture_eV": 0.08, "emission_peak_if_radiative_eV": null, "emission_width_at_300_K_eV": null}}, "ground_state": {"method": "r²SCAN", "program": "our DFT code", "energy_above_hull_meV_per_atom": 0, "magnetic_order": "none"}, "notes_on_the_results": {"notes": ["Aligned by the mean electrostatic potential, HSE06's valence-band top lies 0.83 eV below r²SCAN's, and its conduction-band bottom 0.16 eV above r²SCAN's, whose gap is 3.86 eV with the supercell's settings. Unless it is said below, a deep level stays put while those edges move, so its depth changes by that edge's shift.", "At a charge of +1, it has 3 O at 1.56 Å, where B had 3 O at 1.39 Å. At a charge of 0, with one unpaired electron and 93% of the atoms' spin on one Si, one Rb and three O, it has 3 O at 1.62 Å, where B had 3 O at 1.39 Å. At a charge of −1, it has 3 O at 1.66 to 1.69 Å, where B had 3 O at 1.39 Å, and lies 0.3 Å off the site.", "At a charge of 0 the defect can capture a hole from the valence-band top, which frees 2.43 eV. The atoms then move, by 3.4 amu^½ Å in mass-weighted distance, and give 1.69 eV to phonons, so the emission peaks at 0.74 eV. Of that relaxation, 0.46 eV is the correction for the cell's size, mostly for the ions' polarisation beyond it. The motion and its forces are only those within the cell. By the forces that set off that motion, the phonons' mean energy is 61 meV, and so the Huang–Rhys factor is 28. That makes the band 0.75 eV wide at half its height in the cold, and 0.83 eV at 300 K. The two states' parabolas cross 0.08 eV up, which is the classical barrier to capture without light. Any error in HSE06's gap passes into these energies. Stiff modes rule the phonons' mean energy, so the Huang–Rhys factor is a lower bound. By these energies so much of what the capture frees goes to phonons that it would hardly give light, so its peak and width are only for information. The hole is taken from its band's edge, though by this method it first traps itself in this crystal, by 0.66 eV, which would lower the zero-phonon line by as much. In our tests in GaN, this method's emission peaks were 0.15 to 0.9 eV too low.", "O₂ is taken as no richer than at 1000 K and 1 bar, and all else is at 0 K. With the Fermi level less than 0.61 eV above the valence-band top its energy is below zero, so it would form until it had pushed the Fermi level back. The supercell's shape and volume were held, and the strain around this Si reaches its images, so the formation energies may be too high or too low.", "Only the nearest neighbours are listed, so longer bonds may be left out. HSE06 often makes so wide a gap too narrow, by a few tenths of an eV or, in the widest, by over 2 eV, so levels may lie further from one edge or both than is given, and one just inside the true gap may be missed. The edges' error also passes into the formation energies of charged states, and of those with a shallow or localised carrier."], "on_the_method": {"known_error": "Twenty donors' levels were 0.15 eV from measured ones on average, but the seven deeper than 0.1 eV were 0.4 off and the worst 1.4; formation energies were 0.5 eV off for Schottky and Frenkel pairs, nearly all in halides, and a like calculation of neutral oxygen vacancies was 0.8 eV off."}}, "run_times": {"this_property": ["Our DFT code, r²SCAN single point (14 atoms, 54 k-points): 8 s on 4 vCPUs (AMD EPYC).", "Our DFT code, HSE06 single point (14 atoms, 36 k-points): 22 s on 16 vCPUs (AMD EPYC).", "Our DFT code, r²SCAN single point with band energies (14 atoms, 108 k-points, bands at 4 k-points): 9 s on 4 vCPUs (AMD EPYC).", "Our DFT code, r²SCAN DFPT Γ-point phonons, permittivity and Born charges with their ground state (14 atoms, 54 k-points, further k-points of its own for the field's response): 25 s on 16 vCPUs (AMD EPYC).", "pydefect, finite-size charge corrections, 10 runs: 2 to 3 s each on 4 vCPUs (AMD EPYC), summing to 29 s.", "Its runs, timed or not, include those on the perfect crystal, and any on an element, but not those behind its hull of competing phases."]}}